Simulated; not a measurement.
{"series": "Reduction of Pt(IV) with 3 × chloride, at a net charge of q, to Pt(II), with a proton for each electron", "what_changes": "the net charge q, by protons", "about": "These values are gathered from the members' own records, and the series may have further members that aren't given here. A pair of members is compared in the methods that have both. The methods disagree on it if two put it in opposite orders, each by more than any stated margin, and it's otherwise too close to tell if one is within that margin. Signs are counted likewise. A percentage is null where the mean size is within the margin. Agreement between methods doesn't show that they're right.", "quantities": [{"quantity": "standard potential against the hydrogen electrode, in V, with 12 outer waters", "methods_and_checks": ["Single points in def2-TZVPD and SMD water, with any CCSD(T) in a local approximation (DLPNO) and near its basis limit, on B3LYP-D4's structures and vibrations of the lowest forms that a learned potential proposed, at 25 °C. Any CCSD(T) has ωB97M-V's outer waters. All methods share their arrangements, which scatter by about 6 kJ/mol a solute, so small differences between members may be chance. Against 76 potentials that were measured, or follow from measured constants, ωB97M-V's values with 12 outer waters were 0.20 V off on average (34% of their mean size), with a mean error of +0.12. The other methods' average misses were: PBE0-D3(BJ) 0.19, r²SCAN-D4 0.31, CCSD(T) 0.08 (on 12). Between like-charged cases that differ only in the ion or the ligand, the 104 changes were off by 35% of their measured mean size, and 96% of the 83 of 0.2 V or more had the right sign. Within one oxidation state, the 46 changes were off by 14% of their measured mean size, and 100% of the 35 of 0.2 V or more had the right sign. The check of ωB97M-V, whose marks were 0.3 V, 50% and 85%, was passed."], "members": [{"member": "q = −1", "note": "[PtCl₃(OH)₂(H₂O)]⁻ + 2 H⁺ + 2 e⁻ ⇌ [PtCl₃(H₂O)]⁻ + 2 H₂O. Its record lists a doubt.", "ωB97M-V": 1.2, "PBE0-D3(BJ)": 1.18, "r²SCAN-D4": 0.92, "CCSD(T)": 1.15}, {"member": "q = −2", "note": "[PtCl₃(OH)₃]²⁻ + 2 H⁺ + 2 e⁻ ⇌ [PtCl₃(OH)]²⁻ + 2 H₂O.", "ωB97M-V": 1.08, "PBE0-D3(BJ)": 1.1, "r²SCAN-D4": 0.8, "CCSD(T)": 1.04}], "agreement": {"margin": 0.05, "all methods": {"on_each_member's_sign": {"agree": 2, "disagree": 0}, "on_each_pair's_order": {"agree": 1, "disagree": 0}}, "PBE0-D3(BJ) against ωB97M-V": {"on_each_member's_sign": {"agree": 2, "disagree": 0}, "on_each_pair's_order": {"agree": 1, "disagree": 0}, "mean_difference": 0.0, "mean_absolute_difference_as_percent_of_the_mean_size": 1.8, "mean_absolute_difference_in_changes_between_members_as_percent_of_their_mean_size": 33.3}, "r²SCAN-D4 against ωB97M-V": {"on_each_member's_sign": {"agree": 2, "disagree": 0}, "on_each_pair's_order": {"agree": 1, "disagree": 0}, "mean_difference": -0.28, "mean_absolute_difference_as_percent_of_the_mean_size": 24.6, "mean_absolute_difference_in_changes_between_members_as_percent_of_their_mean_size": 0.0}, "CCSD(T) against ωB97M-V": {"on_each_member's_sign": {"agree": 2, "disagree": 0}, "on_each_pair's_order": {"agree": 1, "disagree": 0}, "mean_difference": -0.045, "mean_absolute_difference_as_percent_of_the_mean_size": 3.9, "mean_absolute_difference_in_changes_between_members_as_percent_of_their_mean_size": 8.3}}}, {"quantity": "standard potential against the hydrogen electrode, in V, with no outer waters", "methods_and_checks": ["Single points in def2-TZVPD and SMD water, with any CCSD(T) in a local approximation (DLPNO) and near its basis limit, on B3LYP-D4's structures and vibrations of the lowest forms that a learned potential proposed, at 25 °C. Each species' form was chosen by ωB97M-V, allowing for outer waters, and so needn't be its lowest without them, or in another method. Against 76 potentials that were measured, or follow from measured constants, ωB97M-V's values with no outer waters were 0.47 V off on average (83% of their mean size), with a mean error of +0.43. The other methods' average misses were: PBE0-D3(BJ) 0.36, r²SCAN-D4 0.27, LC-ωPBE-D3(BJ) 0.44, CCSD(T) 0.29 (on 12). Between like-charged cases that differ only in the ion or the ligand, the 104 changes were off by 29% of their measured mean size, and 99% of the 83 of 0.2 V or more had the right sign. Within one oxidation state, the 46 changes were off by 18% of their measured mean size, and 100% of the 35 of 0.2 V or more had the right sign. The check of ωB97M-V, whose marks were 0.3 V, 50% and 85%, was missed."], "members": [{"member": "q = −1", "note": "[PtCl₃(OH)₂(H₂O)]⁻ + 2 H⁺ + 2 e⁻ ⇌ [PtCl₃(H₂O)]⁻ + 2 H₂O. Its record lists a doubt.", "ωB97M-V": 1.27, "PBE0-D3(BJ)": 1.21, "r²SCAN-D4": 0.93, "LC-ωPBE-D3(BJ)": 1.27, "CCSD(T)": 1.22}, {"member": "q = −2", "note": "[PtCl₃(OH)₃]²⁻ + 2 H⁺ + 2 e⁻ ⇌ [PtCl₃(OH)]²⁻ + 2 H₂O.", "ωB97M-V": 1.16, "PBE0-D3(BJ)": 1.12, "r²SCAN-D4": 0.84, "LC-ωPBE-D3(BJ)": 1.15, "CCSD(T)": 1.12}], "agreement": {"margin": 0.05, "all methods": {"on_each_member's_sign": {"agree": 2, "disagree": 0}, "on_each_pair's_order": {"agree": 1, "disagree": 0}}, "PBE0-D3(BJ) against ωB97M-V": {"on_each_member's_sign": {"agree": 2, "disagree": 0}, "on_each_pair's_order": {"agree": 1, "disagree": 0}, "mean_difference": -0.05, "mean_absolute_difference_as_percent_of_the_mean_size": 4.1, "mean_absolute_difference_in_changes_between_members_as_percent_of_their_mean_size": 18.2}, "r²SCAN-D4 against ωB97M-V": {"on_each_member's_sign": {"agree": 2, "disagree": 0}, "on_each_pair's_order": {"agree": 1, "disagree": 0}, "mean_difference": -0.33, "mean_absolute_difference_as_percent_of_the_mean_size": 27.2, "mean_absolute_difference_in_changes_between_members_as_percent_of_their_mean_size": 18.2}, "LC-ωPBE-D3(BJ) against ωB97M-V": {"on_each_member's_sign": {"agree": 2, "disagree": 0}, "on_each_pair's_order": {"agree": 1, "disagree": 0}, "mean_difference": -0.005, "mean_absolute_difference_as_percent_of_the_mean_size": 0.4, "mean_absolute_difference_in_changes_between_members_as_percent_of_their_mean_size": 9.1}, "CCSD(T) against ωB97M-V": {"on_each_member's_sign": {"agree": 2, "disagree": 0}, "on_each_pair's_order": {"agree": 1, "disagree": 0}, "mean_difference": -0.045, "mean_absolute_difference_as_percent_of_the_mean_size": 3.7, "mean_absolute_difference_in_changes_between_members_as_percent_of_their_mean_size": 9.1}}}]}